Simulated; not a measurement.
{"formula": "SrMg2Bi2", "space_group": "P-3m1", "property": "Raman spectrum", "method": {"name": "harmonic modes at Γ, from force constants by displacements in r²SCAN+rVV10, and Born charges and Raman tensors by perturbation theory in r²SCAN, with Placzek's formula for a powder's areas at 532 nm and 300 K, off resonance", "program": "The DFT code, with our own scripts for the modes, their symmetries and their areas", "known_error": "In our tests on 40 insulators, half of 110 measured Raman lines were met within 1.4%, and nine in ten within 7%; the line of largest area was the one that is measured strongest in 8 of 10 crystals (whose spectra we took from memory), and no efficiency was set against a measured one."}, "notes": ["Strongest means of largest area. Widths aren't calculated, and a narrow line may stand taller.", "Only a few kinds of bond are examined in naming a mode's motion, so it may also stretch others.", "The vibrations are calculated without spin–orbit coupling, which can shift them with such heavy atoms.", "The remaining notes are on the crystal's structure and ground state.", "The ground state's two gaps alone don't show whether spin–orbit coupling has inverted the bands.", "Without spin–orbit coupling, the gap in r²SCAN+rVV10 of a compound of Pb, Bi or Po can be far wider than the real one, as it is in PbTe and Bi₂Te₃.", "With spin–orbit coupling a gap in r²SCAN+rVV10 is usually too narrow, unless the bands are inverted, so it needn't be nearer the real one than the gap without."], "caution": "Some of these results are doubtful; see the notes after them.", "structure": {"cell": {"a": 4.798, "c": 7.936}, "sites": [["Sr", "1a", 0, 0, 0], ["Mg", "2d", "1/3", "2/3", 0.3742], ["Bi", "2d", "1/3", "2/3", 0.7467]], "relaxed_in": "r²SCAN+rVV10", "starting_structure": "a calculated one from the Materials Project"}, "values": {"lines_allowed_by_symmetry": 4, "strongest_line_cm-1": 89, "strongest_line_percent_of_area": 40, "strongest_line_efficiency_1e-9_per_cm_per_sr": 1600, "total_efficiency_1e-9_per_cm_per_sr": 4000, "lines": [{"frequency_cm-1": 57, "symmetry": "Eg", "area_percent_of_strongest": 67, "kinetic_energy_and_motion": "Bi 94%"}, {"frequency_cm-1": 89, "symmetry": "A1g", "area_percent_of_strongest": 100, "kinetic_energy_and_motion": "Bi 99%"}, {"frequency_cm-1": 210, "symmetry": "A1g", "area_percent_of_strongest": 83, "kinetic_energy_and_motion": "Mg 99%; stretches Mg–Bi"}, {"frequency_cm-1": 219, "symmetry": "Eg", "area_percent_of_strongest": 1, "kinetic_energy_and_motion": "Mg 94%; stretches Mg–Bi"}], "optical_modes_by_where_symmetry_allows_them": {"Raman": "2A1g + 2Eg", "infrared": "2A2u + 2Eu"}, "mean_electronic_permittivity": 10.23}, "ground_state": {"method": "r²SCAN+rVV10", "program": "dft", "energy_above_hull_meV_per_atom": 0, "magnetic_order": "none"}, "notes_on_the_results": {"notes": ["The line at 210 cm⁻¹ is 83% as strong as the strongest, so a small error could make them change places.", "In the vibration at 89 cm⁻¹, with the largest move of an atom taken as 0.1 Å, the first-order changes of length include +0.04 to +0.07 Å for Mg–Bi (2.93 to 2.96 Å long, and changing most at 2.96) and −0.06 Å for Sr–Bi (3.42 Å long).", "With a least direct gap of only 1.13 eV in r²SCAN+rVV10, the Raman strengths are rough, and in our test a gap of 1.2 eV gave ZnO the wrong strongest line. They grow fast as a gap narrows, so any error in the gap shows in them, and a laser of 2.33 eV that is near the real gap, or above it, gives other strengths, by resonance.", "A separate calculation of its harmonic spectrum, by frozen waves, found no imaginary mode at its own wavevectors."]}, "run_times": {"this_property": ["r²SCAN+rVV10 finite-difference Γ-point phonons with their ground state (5 atoms, 196 k-points): 24 s on 16 vCPUs (AMD EPYC).", "r²SCAN DFPT permittivity and Born charges with their ground state (5 atoms, 196 k-points, 847-point k-mesh for the density and further k-points of its own for the field's response): 39 s on 16 vCPUs (AMD EPYC).", "r²SCAN DFPT Raman tensors and χ⁽²⁾ with their ground state (5 atoms, 75 k-points, 1,352-point k-mesh for the density and further k-points of its own for the field's response): 3.2 min on 16 vCPUs (AMD EPYC).", "Together these used 68 vCPU-minutes."]}}